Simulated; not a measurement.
{"formula": "HfZr2Ti", "space_group": "I-4m2", "property": "electric field gradients and quadrupole couplings", "method": {"name": "r²SCAN", "program": "dft", "known_error": "In our tests on 74 crystals, none a known magnet or with a U, 83 quadrupole couplings lay typically 10% from the measured ones, but small ones can be far off, and in four salts with nearly degenerate d orbitals Fe's Mössbauer splittings were mostly 1.6 to 3 times too large."}, "notes": ["The gradients are for atoms at rest. Vzz is the tensor's principal value of largest size. A coupling is the size of eQVzz/h, for the isotope's tabulated quadrupole moment Q (Stone, IAEA, INDC(NDS)-0833, 2021). A site's number counts its element's sites in the structure's order.", "Spin–orbit coupling is left out, which can move the gradients at and beside Hf. In our tests it moved some heavy elements' by next to nothing, and Bi's in Bi₂Se₃ by over half.", "The gradients are those of the magnetic state, whose order, uneven filling of the orbitals or slight distortion can give a site a gradient or an asymmetry that the structure's symmetry forbids. Where it makes a site's atoms differ, the largest is given. An NQR line leaves out the hyperfine field of that order, which would split it."], "caution": "Some of these results are doubtful; see the notes after them.", "structure": {"cell": {"a": 4.433, "c": 8.81}, "sites": [["Hf", "2a", 0, 0, 0], ["Zr", "2b", 0, 0, 0.5], ["Zr", "2c", 0, 0.5, 0.25], ["Ti", "2d", 0, 0.5, 0.75]], "relaxed_in": "r²SCAN", "starting_structure": "a calculated one from the Alexandria database"}, "values": {"sites": {"Hf": {"Vzz_1e21_V_per_m2": -4.37, "asymmetry": 0.0, "isotope": "177Hf", "quadrupole_coupling_size_MHz": 356, "highest_NQR_line_MHz": 76.3}, "Zr1": {"Vzz_1e21_V_per_m2": 0.58, "asymmetry": 0.0, "isotope": "91Zr", "quadrupole_coupling_size_MHz": 2.45, "highest_NQR_line_MHz": 0.735}, "Zr2": {"Vzz_1e21_V_per_m2": 3.2, "asymmetry": 0.0, "isotope": "91Zr", "quadrupole_coupling_size_MHz": 13.6, "highest_NQR_line_MHz": 4.08}, "Ti": {"Vzz_1e21_V_per_m2": -0.63, "asymmetry": 0.0, "Vzz_axis": "along c", "isotope": "49Ti", "quadrupole_coupling_size_MHz": 3.74, "highest_NQR_line_MHz": 0.801}}}, "ground_state": {"method": "r²SCAN", "program": "dft", "energy_above_hull_meV_per_atom": 127, "magnetic_order": "ferromagnetic", "kind_of_order_is_decided_in_this_method": false}, "notes_on_the_results": {"notes": ["At Hf, Zr1 and Zr2, a coarser mesh of k-points may change the gradient by up to a quarter, or by 0.04 × 10²¹ V/m² where it is small.", "The remaining notes are on the crystal's structure and ground state.", "The magnetic order is undecided, since the lowest states are too close to rank with confidence. DFT often gives a metal weak moments that the real one lacks, so this one's may not be real."]}, "run_times": {"this_property": ["r²SCAN single point with electric field gradients, 2 runs (4 atoms, spin-polarised): 2.3 min (11,664 k-points) and 2.6 min (4,800 k-points) on 16 vCPUs."]}}